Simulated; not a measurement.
{"material": "amorphous Al₂Sr₂O₅ on monolayer WS₂", "family": "amorphous insulators on monolayer channels", "design": {"channel": "WS2", "host": "Sr", "guest": "Al", "share": 0.5, "nitrogen": 0}, "what": "one periodic stack of amorphous Al₂Sr₂O₅ and monolayer WS₂, with two interfaces", "formula": "Al28Sr28W12H8O74S24", "method": "A stack is periodic, with one perfect trigonal prismatic sheet of 12 formula units between the two faces of a film of the insulator. The film was melted and quenched alone by the learned potential PET-MAD, with every mass set to 25 u, and four hydrogens on each face, which extra anions balance (two H₂O in an oxide). Restraints kept it within 21 Å, the anions apart, and each hydrogen on an anion near its face. That potential, with D3's dispersion, laid the sheet on the film and set the stack's height. Then r²SCAN+rVV10 relaxed its atoms for up to about eight steps at Γ, and r²SCAN at one other k-point lined up the sheet and the film's middle by the potentials at their atoms. The insulator's edges are medians over 6 cells of the glass alone, which PET-MAD quenched and r²SCAN relaxed. They are from PBE0 with 1/ε∞ of exact exchange, in one snapshot of PET-MAD's zero-point and 300 K vibrations. The sheet is cut from the 2H crystal, as r²SCAN+rVV10 relaxes that. Its edges are the free sheet's in HSE06, each moved as spin–orbit coupling moves r²SCAN's. The code is our DFT code, but for the crystal, the spin–orbit shifts and the glass's ε∞, which are VASP's.", "check_against_measurements": {"summary": "This method failed its check, against 20 barriers for holes by photoemission on MoS₂ and WS₂ of one or more layers. A change of insulator was 1.31 eV off (root mean square), where 0.5 was allowed and predicting no change gives 1.28. The values were 1.0 eV off, and the worst, one each of TiO₂ and ZnO, 2.5 eV. Three changes of channel on silica were 0.95 eV off, against 0.57. Six conduction edges by internal photoemission were from 0.4 eV too low to 1.4 eV too high. These figures are from before hydrogen was tethered to the anions in the melt. The channel's gap, which the barrier for electrons subtracts, is unchecked, as are the density, the permittivity and the bonds.", "properties": {}}, "caveats": ["The barriers rest on the dipoles of the film's faces, which the potential and the assumed amount of hydrogen set, and the standard errors leave that out. The potential feels no long-range field, and nothing keeps a film unpolarised. So a stack's barriers are for the film's middle, between faces whose own can differ by 2 eV. An insulator that is grown on a sheet may meet it quite differently, and its screening of the sheet's gap isn't included.", "A stack has a gap if r²SCAN gives it over 0.3 eV at its one k-point. The others are averaged in, and the mean is unsound if they are the majority.", "By our own rule, a cell is partly crystallised if its cations' strongest Bragg peak is over half a perfect crystal's. Glassy ones have 0.15 to 0.4 of it, and some lie between.", "The hybrid's gaps of these glasses can miss those of real films by about 2 eV either way. Silica's is 9.9 eV against a measured 8.9 (Afanas'ev and Stesmans, 2000).", "The quick quench leaves defects in some films, such as molecules of water, or silicon with under four anions."], "against_photoemission": "This very pair wasn't compared. In the check's Al₂O₃ on monolayer WS₂, the barrier for holes is 0.32 eV above one group's measured value. This design may miss by another amount.", "this_stack": {"electron_barrier_ev": 3.352, "hole_barrier_ev": 0.697, "r2scan_gap_at_one_k_point_ev": 0.888}, "mean_of_all_stacks": {"electron_barrier_ev": 3.237, "hole_barrier_ev": 0.817, "percent_with_a_gap": 100.0}, "partly_crystallised": false, "strongest_bragg_peak_of_the_cations": 0.19, "closest_pair_across_without_hydrogen": {"atoms": "S–O", "angstrom": 2.84}, "hydrogens_on_no_anion": 0, "oxygens_with_two_or_more_hydrogens": 0, "quench_ps": 14.7, "structure_from_learned_potential": {"lattice_angstrom": [[10.97, 0.0, 0.0], [-5.485, 9.5, 0.0], [0.0, 0.0, 26.721]], "sites_fractional": [["W", 0.1864, 0.6917, 0.0589], ["S", 0.8535, 0.3578, 0.999], ["S", 0.8528, 0.3584, 0.1165], ["W", 0.3518, 0.0236, 0.0581], ["S", 0.0204, 0.6916, 0.9997], ["S", 0.0182, 0.6906, 0.1163], ["W", 0.1857, 0.19, 0.058], ["S", 0.8514, 0.8571, 0.0002], ["S", 0.8537, 0.8584, 0.1172], ["W", 0.3513, 0.524, 0.0595], ["S", 0.0189, 0.1905, 0.9997], ["S", 0.0203, 0.1926, 0.1157], ["W", 0.5193, 0.8592, 0.0601], ["S", 0.1874, 0.5258, 0.0004], ["S", 0.1848, 0.5245, 0.1176], ["W", 0.5201, 0.3599, 0.0576], ["S", 0.1857, 0.0233, 0.9996], ["S", 0.1855, 0.0241, 0.1166], ["W", 0.6862, 0.6911, 0.0593], ["S", 0.3517, 0.3586, 0.0002], ["S", 0.3526, 0.356, 0.1169], ["W", 0.853, 0.0242, 0.0588], ["S", 0.5181, 0.6925, 0.0025], ["S", 0.5191, 0.691, 0.118], ["W", 0.689, 0.1921, 0.0579], ["S", 0.3543, 0.8577, 0.0005], ["S", 0.3521, 0.8597, 0.1178], ["W", 0.8527, 0.524, 0.0578], ["S", 0.5197, 0.191, 0.9997], ["S", 0.5222, 0.1936, 0.114], ["W", 0.0192, 0.8576, 0.0582], ["S", 0.6863, 0.5265, 0.9997], ["S", 0.6864, 0.5236, 0.1167], ["W", 0.0194, 0.3588, 0.0581], ["S", 0.6864, 0.0229, 0.0015], ["S", 0.6877, 0.027, 0.1178], ["O", 0.8425, 0.4691, 0.7683], ["Al", 0.1117, 0.1673, 0.3821], ["Al", 0.6896, 0.2327, 0.4067], ["Sr", 0.9698, 0.2491, 0.477], ["O", 0.7534, 0.0081, 0.3329], ["Al", 0.4158, 0.9231, 0.3994], ["O", 0.3764, 0.6731, 0.6745], ["O", 0.2446, 0.3041, 0.6802], ["Sr", 0.4991, 0.3922, 0.6807], ["Sr", 0.5435, 0.2596, 0.3092], ["Sr", 0.5679, 0.1172, 0.6512], ["O", 0.0696, 0.8839, 0.8507], ["Sr", 0.2583, 0.7016, 0.4984], ["Sr", 0.8037, 0.3848, 0.5671], ["O", 0.9478, 0.0562, 0.4106], ["Sr", 0.5966, 0.2853, 0.792], ["O", 0.3949, 0.9048, 0.7293], ["O", 0.9975, 0.6096, 0.4986], ["Sr", 0.8518, 0.9053, 0.8512], ["O", 0.4681, 0.8076, 0.3628], ["O", 0.8466, 0.978, 0.7667], ["O", 0.4678, 0.1845, 0.7206], ["Sr", 0.9208, 0.8134, 0.4152], ["O", 0.5408, 0.0684, 0.3632], ["Sr", 0.9506, 0.2649, 0.2949], ["Sr", 0.6043, 0.6213, 0.5229], ["Al", 0.0243, 0.0277, 0.529], ["O", 0.4115, 0.9434, 0.4629], ["O", 0.7212, 0.527, 0.3216], ["Al", 0.8581, 0.502, 0.3401], ["O", 0.6093, 0.0771, 0.8976], ["Al", 0.869, 0.5222, 0.4522], ["Al", 0.2006, 0.0374, 0.8201], ["O", 0.3675, 0.6202, 0.4347], ["O", 0.167, 0.183, 0.5057], ["Sr", 0.6232, 0.8289, 0.7252], ["Al", 0.3248, 0.0172, 0.7159], ["O", 0.0279, 0.835, 0.3206], ["O", 0.2184, 0.7902, 0.2495], ["O", 0.5908, 0.7231, 0.8154], ["O", 0.4522, 0.4051, 0.2794], ["Sr", 0.1845, 0.598, 0.3625], ["O", 0.1869, 0.9795, 0.7579], ["O", 0.6607, 0.8274, 0.6347], ["O", 0.0865, 0.1644, 0.3183], ["O", 0.9423, 0.7569, 0.2271], ["Al", 0.2835, 0.7229, 0.7185], ["O", 0.5587, 0.2939, 0.4058], ["O", 0.6095, 0.7162, 0.2825], ["Al", 0.1117, 0.9205, 0.6255], ["O", 0.2793, 0.0021, 0.6526], ["O", 0.245, 0.8432, 0.3764], ["Al", 0.0501, 0.2558, 0.829], ["O", 0.5344, 0.5575, 0.3742], ["Al", 0.2041, 0.5958, 0.8382], ["O", 0.4811, 0.4289, 0.7967], ["O", 0.8662, 0.032, 0.526], ["Al", 0.8219, 0.1235, 0.7601], ["O", 0.9826, 0.8557, 0.6729], ["O", 0.7895, 0.3181, 0.3496], ["O", 0.6486, 0.8553, 0.9047], ["O", 0.7799, 0.3597, 0.8653], ["O", 0.1993, 0.4569, 0.5084], ["Sr", 0.7656, 0.6661, 0.6425], ["O", 0.6927, 0.1155, 0.8025], ["Al", 0.573, 0.4571, 0.4196], ["O", 0.7361, 0.5718, 0.4486], ["O", 0.4233, 0.7439, 0.5658], ["Sr", 0.4106, 0.6911, 0.2372], ["Sr", 0.2408, 0.2199, 0.2484], ["Sr", 0.0647, 0.0878, 0.7138], ["O", 0.0061, 0.3737, 0.6088], ["Sr", 0.2836, 0.442, 0.752], ["O", 0.2781, 0.6515, 0.7773], ["Al", 0.4876, 0.6987, 0.6195], ["Al", 0.5779, 0.9576, 0.3233], ["Al", 0.1932, 0.9542, 0.3475], ["O", 0.3991, 0.1105, 0.2153], ["O", 0.1868, 0.4252, 0.8441], ["O", 0.7215, 0.0987, 0.4315], ["Al", 0.9727, 0.7298, 0.5356], ["O", 0.7686, 0.1236, 0.6983], ["Al", 0.8736, 0.5179, 0.8317], ["Al", 0.512, 0.7067, 0.8745], ["O", 0.057, 0.6194, 0.8438], ["Sr", 0.4387, 0.9343, 0.8265], ["O", 0.0091, 0.8767, 0.4989], ["O", 0.1943, 0.0659, 0.3945], ["Sr", 0.8627, 0.9, 0.2755], ["O", 0.138, 0.1569, 0.825], ["O", 0.3559, 0.7114, 0.8737], ["O", 0.5059, 0.5593, 0.9045], ["O", 0.9066, 0.168, 0.8687], ["Sr", 0.6159, 0.9711, 0.5134], ["O", 0.1709, 0.3366, 0.4092], ["Sr", 0.2156, 0.331, 0.5894], ["Sr", 0.3551, 0.3252, 0.8736], ["Al", 0.6357, 0.5959, 0.7937], ["O", 0.4415, 0.4204, 0.466], ["O", 0.7091, 0.3913, 0.647], ["Al", 0.5806, 0.5574, 0.3079], ["Sr", 0.1706, 0.6242, 0.6129], ["Al", 0.773, 0.9964, 0.3992], ["O", 0.8022, 0.6289, 0.5575], ["O", 0.7862, 0.6244, 0.8298], ["O", 0.0997, 0.7889, 0.583], ["Al", 0.289, 0.4386, 0.4579], ["O", 0.5039, 0.9477, 0.2654], ["Sr", 0.3394, 0.1405, 0.4683], ["Al", 0.5194, 0.7005, 0.3975], ["Al", 0.3526, 0.9639, 0.2547], ["O", 0.1996, 0.4962, 0.2783], ["Al", 0.0462, 0.7308, 0.2716], ["O", 0.3069, 0.0514, 0.2998], ["O", 0.4907, 0.5413, 0.6054], ["O", 0.0672, 0.0386, 0.5942], ["O", 0.3711, 0.114, 0.8426], ["O", 0.7947, 0.3435, 0.4599], ["O", 0.9978, 0.269, 0.767], ["Sr", 0.9112, 0.3959, 0.6957], ["O", 0.99, 0.5591, 0.2942], ["O", 0.6707, 0.6313, 0.729], ["Sr", 0.8438, 0.0779, 0.6136], ["O", 0.1131, 0.6532, 0.6958], ["Al", 0.7633, 0.1942, 0.8627], ["O", 0.6819, 0.8214, 0.4235], ["O", 0.9635, 0.1232, 0.2277], ["Sr", 0.9722, 0.728, 0.7486], ["O", 0.6767, 0.137, 0.5738], ["O", 0.9558, 0.584, 0.3946], ["H", 0.1383, 0.531, 0.267], ["H", 0.9422, 0.7283, 0.1931], ["H", 0.9389, 0.1244, 0.1932], ["H", 0.4474, 0.1252, 0.1839], ["H", 0.5937, 0.5796, 0.9195], ["H", 0.5768, 0.1182, 0.9222], ["H", 0.0731, 0.7972, 0.8552], ["H", 0.6335, 0.9331, 0.913]]}, "structure_after_r2scan": {"lattice_angstrom": [[10.97, 0.0, 0.0], [-5.485, 9.5, 0.0], [0.0, 0.0, 26.721]], "sites_fractional": [["W", 0.2302, 0.7247, 0.0565], ["S", 0.8977, 0.3914, 0.9971], ["S", 0.8972, 0.3918, 0.1153], ["W", 0.3962, 0.0575, 0.0566], ["S", 0.0639, 0.7243, 0.9972], ["S", 0.0634, 0.7244, 0.1149], ["W", 0.2296, 0.2234, 0.0568], ["S", 0.8952, 0.8905, 0.9977], ["S", 0.8974, 0.8913, 0.1155], ["W", 0.3959, 0.5572, 0.0577], ["S", 0.0636, 0.2245, 0.9978], ["S", 0.0644, 0.2257, 0.115], ["W", 0.5635, 0.8915, 0.0574], ["S", 0.231, 0.558, 0.998], ["S", 0.2291, 0.5583, 0.116], ["W", 0.5635, 0.3922, 0.0567], ["S", 0.23, 0.0576, 0.9974], ["S", 0.2282, 0.056, 0.1151], ["W", 0.7296, 0.7245, 0.0572], ["S", 0.3953, 0.3907, 0.9986], ["S", 0.3962, 0.3896, 0.1161], ["W", 0.897, 0.0577, 0.0568], ["S", 0.5615, 0.7236, 0.9998], ["S", 0.5629, 0.7245, 0.1167], ["W", 0.7318, 0.2251, 0.0563], ["S", 0.3976, 0.8912, 0.9979], ["S", 0.3958, 0.891, 0.1157], ["W", 0.8971, 0.5579, 0.0561], ["S", 0.5636, 0.2255, 0.9981], ["S", 0.5656, 0.2259, 0.1142], ["W", 0.0628, 0.8904, 0.0561], ["S", 0.7299, 0.5588, 0.9978], ["S", 0.7309, 0.5579, 0.1154], ["W", 0.0635, 0.3917, 0.0565], ["S", 0.7309, 0.0573, 0.9985], ["S", 0.731, 0.0591, 0.1158], ["O", 0.835, 0.4669, 0.7709], ["Al", 0.0963, 0.1536, 0.3817], ["Al", 0.6772, 0.2201, 0.4071], ["Sr", 0.9555, 0.2367, 0.4771], ["O", 0.741, 0.9964, 0.3331], ["Al", 0.402, 0.9083, 0.3987], ["O", 0.3664, 0.6669, 0.6775], ["O", 0.234, 0.3002, 0.6812], ["Sr", 0.4884, 0.3891, 0.6817], ["Sr", 0.5321, 0.2475, 0.3099], ["Sr", 0.5596, 0.1141, 0.6525], ["O", 0.0623, 0.8833, 0.855], ["Sr", 0.2438, 0.6875, 0.4986], ["Sr", 0.7959, 0.3795, 0.568], ["O", 0.9343, 0.0431, 0.4112], ["Sr", 0.5885, 0.2835, 0.7916], ["O", 0.3877, 0.9024, 0.7305], ["O", 0.9831, 0.6001, 0.4997], ["Sr", 0.8452, 0.9051, 0.8515], ["O", 0.4547, 0.7918, 0.362], ["O", 0.8387, 0.9764, 0.7681], ["O", 0.4549, 0.1801, 0.7211], ["Sr", 0.9097, 0.8021, 0.416], ["O", 0.5263, 0.0534, 0.3622], ["Sr", 0.9308, 0.2473, 0.2943], ["Sr", 0.5854, 0.6076, 0.5228], ["Al", 0.0136, 0.0199, 0.5293], ["O", 0.3978, 0.9285, 0.4622], ["O", 0.7101, 0.513, 0.3207], ["Al", 0.8467, 0.4893, 0.3403], ["O", 0.6001, 0.0758, 0.8998], ["Al", 0.8565, 0.5105, 0.4526], ["Al", 0.1927, 0.0333, 0.8226], ["O", 0.3552, 0.6058, 0.4346], ["O", 0.1536, 0.1743, 0.5046], ["Sr", 0.6162, 0.8283, 0.7254], ["Al", 0.3137, 0.0117, 0.7171], ["O", 0.017, 0.8226, 0.3189], ["O", 0.2048, 0.7784, 0.2469], ["O", 0.5841, 0.7237, 0.8156], ["O", 0.4404, 0.3958, 0.2784], ["Sr", 0.1698, 0.5796, 0.3642], ["O", 0.1776, 0.9727, 0.7605], ["O", 0.6472, 0.8228, 0.635], ["O", 0.067, 0.147, 0.3179], ["O", 0.9212, 0.7343, 0.227], ["Al", 0.2747, 0.7203, 0.7211], ["O", 0.5457, 0.2796, 0.4057], ["O", 0.6007, 0.7048, 0.2838], ["Al", 0.0978, 0.9143, 0.6269], ["O", 0.2656, 0.9917, 0.6539], ["O", 0.2327, 0.8297, 0.3745], ["Al", 0.0422, 0.2531, 0.831], ["O", 0.5222, 0.5425, 0.3742], ["Al", 0.1955, 0.5924, 0.8414], ["O", 0.4719, 0.4287, 0.7951], ["O", 0.8544, 0.0222, 0.5269], ["Al", 0.8142, 0.1217, 0.7612], ["O", 0.9698, 0.8534, 0.6745], ["O", 0.7768, 0.3049, 0.3497], ["O", 0.6417, 0.8584, 0.9051], ["O", 0.767, 0.3557, 0.8678], ["O", 0.185, 0.4446, 0.5077], ["Sr", 0.7551, 0.6642, 0.6419], ["O", 0.6849, 0.114, 0.8037], ["Al", 0.5599, 0.4427, 0.42], ["O", 0.723, 0.5587, 0.4484], ["O", 0.4042, 0.7345, 0.5682], ["Sr", 0.3955, 0.6718, 0.243], ["Sr", 0.2261, 0.2095, 0.2509], ["Sr", 0.0573, 0.0841, 0.716], ["O", 0.9968, 0.3706, 0.6101], ["Sr", 0.2701, 0.4412, 0.7513], ["O", 0.2699, 0.6534, 0.7809], ["Al", 0.4739, 0.692, 0.621], ["Al", 0.5651, 0.9433, 0.323], ["Al", 0.1818, 0.9415, 0.3459], ["O", 0.4001, 0.0993, 0.2134], ["O", 0.1801, 0.422, 0.8462], ["O", 0.7069, 0.085, 0.4318], ["Al", 0.9574, 0.7207, 0.5362], ["O", 0.7601, 0.1203, 0.6995], ["Al", 0.8634, 0.5147, 0.8345], ["Al", 0.5081, 0.7052, 0.8752], ["O", 0.0466, 0.613, 0.8483], ["Sr", 0.4307, 0.9277, 0.8264], ["O", 0.0007, 0.8693, 0.4995], ["O", 0.1803, 0.0527, 0.3928], ["Sr", 0.8522, 0.8886, 0.2773], ["O", 0.1292, 0.153, 0.8266], ["O", 0.3495, 0.7048, 0.8772], ["O", 0.5208, 0.5637, 0.9034], ["O", 0.8983, 0.167, 0.871], ["Sr", 0.6029, 0.9618, 0.5151], ["O", 0.157, 0.3239, 0.408], ["Sr", 0.2024, 0.3258, 0.5898], ["Sr", 0.3503, 0.3284, 0.8714], ["Al", 0.6273, 0.5953, 0.7934], ["O", 0.4268, 0.4045, 0.4657], ["O", 0.6999, 0.3866, 0.6483], ["Al", 0.5706, 0.5448, 0.3083], ["Sr", 0.1603, 0.6223, 0.6153], ["Al", 0.7596, 0.9834, 0.3996], ["O", 0.7858, 0.6214, 0.557], ["O", 0.7712, 0.6181, 0.8331], ["O", 0.0772, 0.7762, 0.586], ["Al", 0.2742, 0.4228, 0.4577], ["O", 0.4902, 0.9299, 0.2649], ["Sr", 0.3225, 0.1259, 0.4675], ["Al", 0.5067, 0.6858, 0.3972], ["Al", 0.342, 0.9509, 0.2534], ["O", 0.1815, 0.4762, 0.2789], ["Al", 0.033, 0.7156, 0.2706], ["O", 0.2935, 0.0396, 0.2973], ["O", 0.4772, 0.5352, 0.6066], ["O", 0.0574, 0.0329, 0.5945], ["O", 0.3648, 0.1124, 0.8443], ["O", 0.7834, 0.3318, 0.46], ["O", 0.9896, 0.2671, 0.7692], ["Sr", 0.9002, 0.3923, 0.6967], ["O", 0.9785, 0.5453, 0.294], ["O", 0.6682, 0.6318, 0.7295], ["Sr", 0.8343, 0.0718, 0.6146], ["O", 0.1042, 0.6499, 0.6985], ["Al", 0.7538, 0.1917, 0.8639], ["O", 0.6695, 0.8077, 0.4227], ["O", 0.9502, 0.1078, 0.2253], ["Sr", 0.96, 0.7232, 0.7489], ["O", 0.6691, 0.1316, 0.5752], ["O", 0.9438, 0.5714, 0.3949], ["H", 0.1193, 0.5113, 0.2686], ["H", 0.8749, 0.6672, 0.2008], ["H", 0.9165, 0.1015, 0.1917], ["H", 0.4587, 0.114, 0.1848], ["H", 0.6129, 0.5758, 0.8954], ["H", 0.5546, 0.1225, 0.9147], ["H", 0.0639, 0.7955, 0.859], ["H", 0.623, 0.9342, 0.9129]]}, "definitions": "The barrier for holes is the channel's valence edge less the insulator's, and that for electrons is the insulator's conduction edge less the channel's. By our own rule, the glass's valence edge passes over one filled level for every 20 anions, which in oxides usually puts it 0.2 to 0.7 eV under the highest, and with nitrogen can put it further. Its conduction edge passes over up to as many empty levels that are spread over fewer than ten atoms.", "run_times": ["r²SCAN and HSE06 on the channel in our DFT code, 2 runs (3 to 12 atoms): 22 to 28 s each on 16 vCPUs (AMD EPYC, Intel Xeon).", "melt, quench and vibrations of the glass with PET-MAD, 6 runs (108 atoms): 1,453 to 2,055 s each on 4 vCPUs (AMD EPYC).", "r²SCAN relaxation of the glass in our DFT code, 6 runs (108 atoms): 130 to 742 s each on 16 vCPUs (AMD EPYC).", "levels of the glass in our DFT code, once with HSE06 and twice with dielectric-dependent PBE0, 6 runs (108 atoms): 203 to 327 s each on 16 vCPUs (AMD EPYC).", "melt and quench of the film with PET-MAD, 16 runs (138 atoms): 808 to 5,448 s each on 4 vCPUs (AMD EPYC, Intel Xeon).", "relaxation of the sheet on the film with PET-MAD and D3, 16 runs (174 atoms): 375 to 2,332 s each on 4 vCPUs (AMD EPYC).", "r²SCAN+rVV10 relaxation of the stack in our DFT code, 16 runs (174 atoms): 80 to 173 s each on 16 vCPUs (AMD EPYC)."]}